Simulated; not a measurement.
{"formula": "C26H26Cu2N8O8", "space_group": "P-1", "property": "refractive index and optical absorption", "method": {"name": "r²SCAN+rVV10 by independent particles, moved to HSE06's gap, without excitons, local fields, phonons or spin–orbit coupling", "program": "dft", "known_error": "We have no test on magnets, and in our tests on 54 other crystals with direct gaps over 1.2 eV, it missed the refractive index measured below the gap by 3% on average."}, "notes": ["In a magnet one shift for all transitions is crude, and those within an ion's own shell, which colour many such crystals, are missing. Local fields would lower the index and the absorption most for light polarised perpendicular to its layers. In our tests on four layered semiconductors, that index less the one within the layers was 0.2 to 0.6 too high, so a large birefringence may be half the real one, and a small one many times too small or of the wrong sign.", "The onsets share the error of HSE06's gap. In our tests on nine magnetic oxides of copper, HSE06's gap was always wider than the measured one, by 1.4 eV on average.", "The remaining notes are on the crystal's structure and ground state.", "r²SCAN binds monovalent Cu in oxides too weakly against divalent Cu and the metal, by about 0.1 eV for each Cu atom in our test against measurement. So it makes Cu₂O unstable against CuO and Cu, though the real one is stable.", "Without a U, the gap in r²SCAN+rVV10 of a compound with moments on an open d shell can be several times too narrow.", "r²SCAN+rVV10 can choose the wrong magnetic order, or give one to a crystal that really has none."], "caution": "The crystal's structure or ground state is in some doubt; see the notes after the results.", "structure": {"cell": {"a": 8.608, "b": 8.541, "c": 10.17, "alpha": 70.05, "beta": 84.61, "gamma": 79.06}, "sites": [["Cu", "1a", 0, 0, 0], ["Cu", "1f", 0.5, 0, 0.5], ["C", "2i", 0.0123, 0.2557, 0.2209], ["C", "2i", 0.0316, 0.3836, 0.6345], ["C", "2i", 0.0513, 0.2603, 0.7808], ["C", "2i", 0.1003, 0.4891, 0.3883], ["C", "2i", 0.1332, 0.3728, 0.521], ["C", "2i", 0.2009, 0.878, 0.6218], ["C", "2i", 0.2677, 0.6101, 0.745], ["C", "2i", 0.2785, 0.2407, 0.5412], ["C", "2i", 0.301, 0.8364, 0.1541], ["C", "2i", 0.3309, 0.8887, 0.9297], ["C", "2i", 0.3843, 0.2339, 0.0893], ["C", "2i", 0.3974, 0.6693, 0.6709], ["C", "2i", 0.4558, 0.7787, 0.1281], ["O", "2i", 0.0414, 0.1073, 0.7962], ["O", "2i", 0.0621, 0.3129, 0.8787], ["O", "2i", 0.3172, 0.1817, 0.4397], ["O", "2i", 0.3524, 0.1928, 0.6505], ["N", "2i", 0.145, 0.7439, 0.7127], ["N", "2i", 0.2241, 0.905, 0.0292], ["N", "2i", 0.3547, 0.8378, 0.5945], ["N", "2i", 0.4722, 0.8121, 0.9859], ["H", "2i", 0.0275, 0.3866, 0.1696], ["H", "2i", 0.0217, 0.1937, 0.1423], ["H", "2i", 0.1019, 0.1916, 0.2992], ["H", "2i", 0.1292, 1.0008, 0.5826], ["H", "2i", 0.1806, 0.4812, 0.3012], ["H", "2i", 0.2411, 0.8364, 0.2519], ["H", "2i", 0.247, 0.4876, 0.8133], ["H", "2i", 0.2827, 0.2208, 0.04], ["H", "2i", 0.3116, 0.9366, 0.8189], ["H", "2i", 0.3736, 0.3646, 0.0866], ["H", "2i", 0.3893, 0.1509, 0.1977], ["H", "2i", 0.4454, 0.2721, 0.8035], ["H", "2i", 0.5164, 0.6035, 0.667]], "relaxed_in": "r²SCAN+rVV10", "starting_structure": "a measured one from the Crystallography Open Database"}, "values": {"refractive_index_at_long_wavelengths": 1.67, "electronic_permittivity": 2.78, "refractive_index_at_589_nm": 1.69, "refractive_index_at_589_nm_by_polarisation": {"at 31° from b": 1.56, "at 32° from c": 1.74, "at 44° from a": 1.77}, "birefringence_at_long_wavelengths": 0.191, "birefringence_at_589_nm": 0.209, "abbe_number": 35, "onset_of_direct_absorption_at_1_per_μm_eV": 4.14, "onset_above_band_gap_eV": 0.24, "onset_of_direct_absorption_at_10_per_μm_eV": 5.26, "direct_absorption_at_589_nm_per_μm": 0, "efficiency_of_an_ideal_solar_cell_0.5_μm_thick_by_direct_absorption_percent": 0.0}, "ground_state": {"method": "r²SCAN+rVV10", "program": "dft", "energy_above_hull_meV_per_atom": 218, "magnetic_order": "ferromagnetic", "kind_of_order_is_decided_in_this_method": false}, "notes_on_the_results": {"notes": ["Every transition is moved up by 1.86 eV, which makes the least direct gap 4.02 eV, as in HSE06. The band gap in HSE06 is 3.91 eV, and without a phonon or the flip of a spin nothing is absorbed between the two.", "The transition across r²SCAN+rVV10's least direct gap, at Γ, is forbidden or nearly so: its Kane energy 2|p|²/m is under 0.01 eV. The first transition at that point whose mean Kane energy is 1 eV or more lies 2.52 eV higher.", "Some polarisation reaches 1 per μm at 4.11 eV, and at 5.55 eV all of them do, a spread of 1.44 eV. The first polarisation lies at 38° from c and the last at 34° from b, 85° apart. In between, the strongest absorption falls back to 0.41 per μm, at 4.38 eV.", "Up to 11 eV, the mean ε₂, smoothed by 0.1 eV, has peaks of 1.2 at 5.8 eV, 1.5 at 6.5 eV, 3.2 at 7.1 eV and 2.7 at 8.0 eV.", "The remaining notes are on the crystal's structure and ground state.", "Its volume ends 6% smaller than in the measured structure from which it began. The calculation leaves out thermal and zero-point expansion.", "The magnetic order is undecided, since the lowest states are too close to rank with confidence.", "The gap depends on the order: in r²SCAN+rVV10 and on the same k-points, another state, with opposed spins and no net moment, has a gap that is 0.06 eV wider."]}, "run_times": {"this_property": ["HSE06 single point with band energies (70 atoms, 12 k-points, bands at 8 k-points, spin-polarised): 78 s on 32 vCPUs (AMD EPYC).", "r²SCAN+rVV10 single point with independent-particle optics (70 atoms, 72 k-points, 36-point k-mesh for the optics, 297 bands, k·p interpolation between the k-points, spin-polarised): 2.5 min on 16 vCPUs (AMD EPYC).", "r²SCAN+rVV10 single point with independent-particle optics (70 atoms, 72 k-points, 1 k-point for the optics, 90 empty bands, spin-polarised): 2.3 min on 16 vCPUs (AMD EPYC).", "Together these used 2.0 vCPU-hours."]}}